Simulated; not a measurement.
{"formula": "ZrAu2", "space_group": "I4/mmm", "property": "relaxed structure and ground state", "method": {"name": "HSEsol", "program": "dft", "in_general": "The crystal is relaxed with density functional theory in a plane-wave PAW code, using HSEsol, a hybrid of PBEsol with a quarter of exact exchange at short range, with spin. DFT starts from a learned potential's guess (PET-MAD or PET-OMat) where that lies near the starting structure, and from the starting structure too where the guess goes far. A few collinear magnetic orders are tried wherever a moment survives, and the relaxation keeps the starting symmetry unless such an order lowers it. All this is at 0 K, for perfectly ordered crystals, without zero-point energy, spin–orbit coupling, a Hubbard U or long-range dispersion forces. Here r²SCAN relaxes each crystal first and searches its magnetic orders. HSEsol then relaxes it again on a coarser k-mesh, and its energy is corrected to the usual mesh by the change that r²SCAN shows between the two. In HSE06, where we tested it, that leaves an error of about 2 meV per atom in an insulator, and up to 20 in a metal. Where both functionals give a crystal no moments and a gap of over 0.15 eV, and r²SCAN shows that the coarser mesh displaces its structure, that is corrected in the same way.", "caveats": ["HSEsol keeps HSE06's screening length, which HSE06's authors chose partly by its agreement with 13 solids' measured band gaps."]}, "notes": ["HSEsol began from r²SCAN's result, and ran on a coarser k-mesh. Its energy is corrected to the usual mesh by the change that r²SCAN shows between the two, which in a metal leaves it uncertain by 5 to 20 meV per atom."], "structure": {"cell": {"a": 3.537, "c": 8.713}, "sites": [["Zr", "2a", 0, 0, 0], ["Au", "4e", 0, 0, 0.3311]], "relaxed_in": "HSEsol", "starting_structure": "a calculated one from the Materials Project", "before_relaxation": {"space_group": "I4/mmm", "cell": {"a": 3.57, "c": 8.831}, "sites": [["Zr", "2a", 0, 0, 0], ["Au", "4e", 0, 0, 0.3317]]}}, "values": {"volume_Å3_per_atom": 18.17, "density_g_per_cm3": 14.78, "formation_energy_eV_per_atom": -0.642, "band_gap_eV": 0.0, "magnetic_order": "antiferromagnetic", "net_spin_moment_μB_per_formula_unit": 0.0, "largest_atomic_spin_moment_μB": 0.2}, "notes_on_the_results": {"notes": ["Relaxed ZrAu₂: space group I4/mmm, 3 atoms in the primitive cell, 18.17 Å³ per atom, 14.78 g/cm³", "Neighbours: Zr has 10 Au (2 at 2.88 and 8 at 2.90 Å) and 4 Zr at 3.54 Å. Au has 5 Au (4 at 2.87 and 1 at 2.94 Å) and 5 Zr (1 at 2.88 and 4 at 2.90 Å).", "Formation energy: −0.642 eV per atom, from ω-Zr (space group P6/mmm; HSEsol puts this form 12 meV per atom lower than hcp Zr) and fcc Au (space group Fm-3m).", "Magnetism: undecided, since HSEsol can't rank its best parallel and opposed orders. The results here are for the one that is antiferromagnetic, with no net moment. Spins are parallel out to 5.00 Å, and opposed in all of the Zr–Zr pairs at 5.02 Å and in none at 7.07 Å. The spins form alternating (001) layers, 4.4 Å apart. The moments within atomic spheres, whose radii are about 0.4 of each atom's shortest bond and so grow with it, are Zr ±0.20 μB. r²SCAN searched the magnetic orders from six collinear starts, and its best with opposed spins was then relaxed in HSEsol, as were parallel spins. In HSEsol it lies 3.7 meV per Zr below them, give or take 60 on these k-meshes, which is too little to rank them. The order that can't be ranked against this one has a net moment. In r²SCAN itself, the best order with opposed spins lies 1.2 meV per Zr below parallel spins.", "r²SCAN had relaxed the crystal to 18.76 Å³ per atom.", "Band gap (HSEsol): none, so it is a metal."]}, "run_times": {"this_calculation": ["r²SCAN single point, 9 runs: from 4 s (3 atoms, 576 k-points, light settings) to 23 s (3 atoms, 4,000 k-points, spin-polarised) on 4 vCPUs (AMD EPYC), summing to 99 s.", "r²SCAN single point, 2 runs (spin-polarised): 12 s (6 atoms, 2,000 k-points) and 37 s (12 atoms, 144 k-points, light settings) on 16 vCPUs.", "r²SCAN relaxation (3 atoms, 600 k-points, spin-polarised, 5 steps): 12 s on 4 vCPUs (AMD EPYC).", "r²SCAN relaxation (3 atoms, 4,000 k-points, spin-polarised, 4 steps): 16 s on 16 vCPUs (AMD EPYC).", "r²SCAN single point (6 atoms, 288 k-points, spin-polarised, light settings): 19 s on 4 vCPUs (AMD EPYC).", "HSEsol single point, 2 runs (spin-polarised): 3.0 min (3 atoms, 432 k-points) and 4.2 min (6 atoms, 216 k-points) on 16 vCPUs.", "HSEsol relaxation, 2 runs (spin-polarised): 5.6 min (3 atoms, 432 k-points, 6 steps) and 6.4 min (6 atoms, 216 k-points, 5 steps) on 16 vCPUs.", "Together these used 5.6 vCPU-hours."]}}